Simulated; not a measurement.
{"formula": "LiIrSn4", "space_group": "I4/mcm", "property": "Seebeck coefficient against doping and temperature", "of": {"carriers": "holes"}, "method": {"name": "Boltzmann equation at a constant relaxation time, on HSE06's bands with spin–orbit coupling, as our own script fitted them to its levels and r²SCAN's", "program": "The DFT code and BoltzTraP2 26.3.1", "known_error": "In our tests on five undoped semimetals at 300 K, it had the wrong sign in two, and missed the measured coefficients by 8 to 79 μV/K, while it gave another, Fe₂VAl, a false gap of about 1 eV. In later tests with the DFT code on ScAs and WSi₂, whose bands overlap by over 1 eV, it had the right signs, and missed their small coefficients by up to 7 μV/K. Our only test on a doped crystal whose bands overlap by over 0.1 eV in r²SCAN was Cu₃SbSe₄, which is really a semiconductor, and there it missed measured coefficients by up to 370 μV/K."}, "notes": ["BoltzTraP2 interpolated the bands from 624 k-points that symmetry leaves distinct, and misses further points near the edges by about 7 meV.", "Each mass is that of one parabolic band with as many holes and the same conductivity or Seebeck coefficient. Those are of the holes alone, and count the undoped crystal's own among them.", "The values without an axis are for grains of all orientations side by side.", "While one sign of carrier conducts, the coefficient depends on how the relaxation time changes with energy, and not on its length. The second set of values has scattering in proportion to the density of states, which in doped crystals missed measurements by more, nearly always falling short, and sometimes had the wrong sign. Among undoped semimetals it had the measured sign in CoSi, NbP, NbAs, TaAs and ScAs, but on r²SCAN's bands not in Fe₂VAl.", "Doping only moves the Fermi level in the static crystal's bands, which is crude at 10²¹ per cm³. Phonon drag and polarons are left out, and whether the crystal can be so doped or so heated isn't calculated."], "caution": "Some of these results are doubtful; see the notes after them.", "structure": {"cell": {"a": 6.62, "c": 11.399}, "sites": [["Li", "4c", 0, 0, 0], ["Ir", "4a", 0, 0, 0.25], ["Sn", "16l", 0.1578, 0.6578, 0.135]], "relaxed_in": "r²SCAN", "starting_structure": "a measured one from the Crystallography Open Database"}, "values": {"net_doping_per_cm3": [1e+18, 1e+19, 1e+20, 1e+21], "seebeck_coefficient_microvolt_per_K": {"300 K": [-21, -20, -15, 23], "600 K": [-19, -19, -14, 28], "900 K": [-14, -14, -10, 26]}, "seebeck_coefficient_with_scattering_by_density_of_states_microvolt_per_K": {"300 K": [-2, -2, 3, 50], "600 K": [17, 17, 24, 56], "900 K": [33, 33, 37, 49]}, "seebeck_coefficient_by_axis_microvolt_per_K": {"a": {"300 K": [-15, -15, -13, 5], "600 K": [-23, -22, -20, 7], "900 K": [-26, -26, -23, 9]}, "c": {"300 K": [-24, -23, -16, 30], "600 K": [-18, -17, -11, 36], "900 K": [-9, -8, -4, 32]}}, "conductivity_over_relaxation_time_1e18_per_ohm_m_s": {"300 K": [120, 120, 120, 150], "600 K": [140, 140, 140, 160], "900 K": [150, 150, 150, 170]}, "conductivity_over_relaxation_time_by_axis_1e18_per_ohm_m_s": {"a": {"300 K": [65, 65, 63, 62], "600 K": [68, 68, 67, 64], "900 K": [72, 72, 71, 68]}, "c": {"300 K": [240, 230, 230, 320], "600 K": [280, 280, 280, 340], "900 K": [320, 320, 320, 360]}}, "undoped_seebeck_coefficient_microvolt_per_K": {"300 K": -21, "600 K": -19, "900 K": -14}, "undoped_seebeck_coefficient_with_scattering_by_density_of_states_microvolt_per_K": {"300 K": -3, "600 K": 16, "900 K": 33}, "undoped_seebeck_coefficient_by_axis_microvolt_per_K": {"a": {"300 K": -15, "600 K": -23, "900 K": -26}, "c": {"300 K": -24, "600 K": -18, "900 K": -9}}, "undoped_conductivity_over_relaxation_time_1e18_per_ohm_m_s": {"300 K": 120, "600 K": 140, "900 K": 150}, "undoped_conductivity_over_relaxation_time_by_axis_1e18_per_ohm_m_s": {"a": {"300 K": 65, "600 K": 68, "900 K": 72}, "c": {"300 K": 240, "600 K": 280, "900 K": 320}}, "undoped_carriers_of_each_sign_per_cm3": {"300 K": 3.9e+20, "600 K": 4.7e+20, "900 K": 5.8e+20}, "fermi_level_below_the_valence_band_top_eV": {"300 K": [0.43, 0.43, 0.45, 0.57], "600 K": [0.44, 0.44, 0.45, 0.58], "900 K": [0.45, 0.45, 0.46, 0.59]}, "conductivity_mass_in_electron_masses": {"300 K": [0.17, 0.17, 0.18, 0.21], "600 K": [0.18, 0.18, 0.19, 0.22], "900 K": [0.2, 0.2, 0.2, 0.23]}, "seebeck_mass_in_electron_masses": {"300 K": [0.74, 0.75, 0.81, 1.1], "600 K": [0.83, 0.83, 0.86, 0.92], "900 K": [0.82, 0.82, 0.83, 0.82]}, "highest_power_factor_over_relaxation_time_1e10_W_per_m_K2_s": {"300 K": 8.0, "600 K": 12, "900 K": 11}, "doping_at_that_power_factor_per_cm3": {"300 K": 9e+20, "600 K": 1e+21, "900 K": 1e+21}, "seebeck_coefficient_at_that_power_factor_microvolt_per_K": {"300 K": 24, "600 K": 28, "900 K": 26}, "overlap_of_these_bands_eV": 0.69}, "ground_state": {"method": "r²SCAN", "program": "dft", "energy_above_hull_meV_per_atom": 0, "magnetic_order": "none"}, "notes_on_the_results": {"notes": ["The bands are r²SCAN's, corrected by a fit to HSE06's own levels at 59 k-points. Near the edges the fit misses a point that is left out of it by about 12 meV, on average.", "The bands have an overlap of 0.69 eV, against an overlap of 0.64 eV in r²SCAN with spin–orbit coupling. A narrow gap or an overlap can change much with the method, and these results with it. HSE06 was made self-consistent on a thin k-mesh, which can widen a narrow gap by about 0.05 eV.", "Within 0.3 eV of their top, the valence bands have maxima at a point near k = (0.67, 0.33, 0) (4 valleys) and at a point near k = (0, 0, 0.36) (2 valleys, 0.18 eV lower). Here k is in the reciprocal axes of the conventional cell. Valleys with a barrier of under 15 meV between them count as one.", "If the real crystal has a gap, even HSE06 may leave it too narrow or closed, since the structure was relaxed without one, which can move the bonds that set it.", "The undoped crystal's own electrons and holes change the coefficient by 10 μV/K or more up to 10²¹ per cm³ at 300 K, up to 10²¹ at 600 K and up to 10²¹ at 900 K, and the second set's often at heavier doping and lower temperature too. Those values, of which some even have their sign reversed, hang on the overlap, and on giving electrons and holes the same relaxation time.", "The undoped values hang on the overlap, and the coefficient above all on the assumption that electrons and holes have the same relaxation time. At 600 and 900 K the two sets disagree even in its sign, so the bands alone don't settle it.", "The highest power factor is sought among the dopings of 10¹⁷ to 10²¹ per cm³ that give the coefficient the carriers' own sign, and leave the Fermi level within 0.5 eV of the overlap. At 600 and 900 K it is still rising at one of those limits. At 300, 600 and 900 K its coefficient is under 100 μV/K in size, so the carriers' own conduction of heat would leave a poor thermoelectric."]}, "run_times": {"this_property": ["r²SCAN+SOC single point with band energies, 13 runs (12 atoms, 200 k-points): from 13 s (bands at 5 k-points) to 78 s (bands at 84 k-points) on 16 vCPUs, summing to 7.3 min.", "Gaussian-process model of a hybrid's correction to the bands, 5 runs: 2 s each on 4 vCPUs (AMD EPYC), summing to 10 s.", "HSE06+SOC single point with band energies, 4 runs (12 atoms, 16 k-points, light settings): from 97 s to 3.4 min (both of those: bands at 12 k-points) on 16 vCPUs, summing to 9.2 min.", "BoltzTraP2, band interpolation and Boltzmann transport (12 atoms, 11 bands, 624 irreducible k-points): 11 s on 4 vCPUs (AMD EPYC).", "BoltzTraP2, band interpolation and search for valleys (12 atoms, 11 bands, 624 irreducible k-points): 9 s on 4 vCPUs (AMD EPYC).", "Together these used 4.4 vCPU-hours."]}}